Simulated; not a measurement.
{"formula": "ScNi2Ge2Si", "space_group": "I4/mmm", "property": "Bader charges", "method": {"name": "r²SCAN, with Bader's analysis of the density", "program": "our DFT code", "known_error": "In our tests on over 100 crystals, our DFT code's and VASP's mean charges of an element differed by 0.01 e in the median, and by about 0.3 e at most, in perchlorates, where our DFT code's match a calculation with all the electrons."}, "notes": ["Sites are numbered by element in the order of the structure's list, and are given only where an element's atoms differ by 0.05 e or more.", "A Bader charge is not an oxidation state: in a salt it's usually smaller, and in an alloy it also counts how the atoms share the space.", "Our own script averages the atoms' charges, and gives any maximum of the density on a bond between two like atoms of a non-metal or metalloid to those atoms.", "Electrons between the atoms, as in an electride, count as an atom's unless the density has a maximum there."], "values": {"mean_charges_e": {"Sc": 1.64, "Ni": -0.72, "Ge": -0.06, "Si": -0.08}, "charges_of_unlike_sites_e": {"Ni1": -0.67, "Ni2": -0.78}, "mean_basin_volumes_Å3": {"Sc": 11.2, "Ni": 14.5, "Ge": 17.3, "Si": 15.2}}, "structure": {"cell": {"a": 3.916, "c": 23.475}, "sites": [["Sc", "4e", 0, 0, 0.1561], ["Ni", "4d", 0, 0.5, 0.25], ["Ni", "4e", 0, 0, 0.3961], ["Ge", "8g", 0, 0.5, 0.0532], ["Si", "4e", 0, 0, 0.3016]], "relaxed_in": "r²SCAN", "starting_structure": "a calculated one, made by putting other elements into a structure from the Materials Project or the Crystallography Open Database and relaxing it with the learned potential PET-OMat"}, "ground_state": {"method": "r²SCAN", "program": "our DFT code", "energy_above_hull_meV_per_atom": 45, "magnetic_order": "none"}, "run_times": {"this_property": ["Our DFT code, r²SCAN single point with Bader charges (12 atoms, 675 k-points): 44 s on 4 vCPUs (AMD EPYC)."]}}